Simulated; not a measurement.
{"formula": "Zr2Se3", "space_group": "C2/c", "property": "Bader charges", "method": {"name": "r²SCAN, with Bader's analysis of the density", "program": "our DFT code", "known_error": "In our tests on over 100 crystals, our DFT code's and VASP's mean charges of an element differed by 0.01 e in the median, and by about 0.3 e at most, in perchlorates, where our DFT code's match a calculation with all the electrons."}, "notes": ["A Bader charge is not an oxidation state: in a salt it's usually smaller, and in an alloy it also counts how the atoms share the space.", "Our own script averages the atoms' charges, and gives any maximum of the density on a bond between two like atoms of a non-metal or metalloid to those atoms.", "Electrons between the atoms, as in an electride, count as an atom's unless the density has a maximum there.", "The remaining notes are on the crystal's structure and ground state.", "The crystal lies 49 meV per atom above another structure of this formula, one built by analogy with a form of Hf₂Se₃, in space group Cc."], "values": {"mean_charges_e": {"Zr": 1.82, "Se": -1.21}, "mean_basin_volumes_Å3": {"Zr": 14.2, "Se": 29.1}}, "structure": {"cell": {"a": 6.598, "b": 11.388, "c": 6.534, "beta": 109.56}, "sites": [["Zr", "4e", 0, 0.2477, 0.25], ["Zr", "4e", 0, 0.9191, 0.25], ["Se", "4c", 0.25, 0.25, 0], ["Se", "8f", 0.2363, 0.4208, 0.5029]], "relaxed_in": "r²SCAN", "starting_structure": "a calculated one from the Alexandria database"}, "ground_state": {"method": "r²SCAN", "program": "our DFT code", "energy_above_hull_meV_per_atom": 49, "magnetic_order": "none"}, "run_times": {"this_property": ["Our DFT code, r²SCAN single point with Bader charges (10 atoms, 448 k-points): 17 s on 16 vCPUs (AMD EPYC)."]}}